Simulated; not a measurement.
{"formula": "BaSn2S5", "space_group": "Pccn", "property": "relaxed structure and ground state", "method": {"name": "B3LYP", "program": "dft", "in_general": "The crystal is relaxed with density functional theory in a plane-wave PAW code, using B3LYP, a hybrid functional that was fitted to molecules, with a fifth of exact exchange, with spin. DFT starts from a learned potential's guess (PET-MAD or PET-OMat) where that lies near the starting structure, and from the starting structure too where the guess goes far. A few collinear magnetic orders are tried wherever a moment survives, and the relaxation keeps the starting symmetry unless such an order lowers it. All this is at 0 K, for perfectly ordered crystals, without zero-point energy, spin–orbit coupling, a Hubbard U or long-range dispersion forces. Here r²SCAN relaxes each crystal first and searches its magnetic orders. B3LYP then relaxes it again on a coarser k-mesh, and its energy is corrected to the usual mesh by the change that r²SCAN shows between the two. In HSE06, where we tested it, that leaves an error of about 2 meV per atom in an insulator, and up to 20 in a metal. Where both functionals give a crystal no moments and a gap of over 0.15 eV, and r²SCAN shows that the coarser mesh displaces its structure, that is corrected in the same way."}, "structure": {"cell": {"a": 6.808, "b": 10.885, "c": 12.134}, "sites": [["Ba", "4c", 0.25, 0.25, 0.206], ["Sn", "8e", 0.2474, 0.5586, 0.4767], ["S", "4d", 0.25, 0.75, 0.3595], ["S", "8e", 0.0508, 0.5235, 0.6422], ["S", "8e", 0.0706, 0.1294, 0.4321]], "relaxed_in": "B3LYP", "starting_structure": "a measured one from the Crystallography Open Database", "before_relaxation": {"space_group": "Pccn", "cell": {"a": 6.674, "b": 10.607, "c": 11.394}, "sites": [["Ba", "4c", 0.25, 0.25, 0.198], ["Sn", "8e", 0.2465, 0.5596, 0.4728], ["S", "4d", 0.25, 0.75, 0.3455], ["S", "8e", 0.0501, 0.5292, 0.6492], ["S", "8e", 0.0702, 0.1349, 0.4349]]}}, "values": {"volume_Å3_per_atom": 28.1, "density_g_per_cm3": 3.95, "formation_energy_eV_per_atom": -0.924, "band_gap_eV": 2.74, "least_direct_gap_eV": 2.85, "magnetic_order": "none"}, "measured": ["Measured at an unlisted temperature: a = 6.674 Å, b = 10.607 Å and c = 11.394 Å (Luo et al., Inorganic Chemistry, 2012; COD 4331672). The relaxed volume is 11.5% larger. In the measured cell, the relaxed fractional coordinates put every atom within 0.16 Å of its measured place."], "notes_on_the_results": {"notes": ["Relaxed BaSn₂S₅: space group Pccn, 32 atoms in the primitive cell, 28.10 Å³ per atom, 3.95 g/cm³", "Neighbours: Ba has 10 S at 3.28 to 3.78 Å. Sn has 5 S at 2.44 to 2.65 Å [SnS₅ trigonal bipyramid]. S1 has 2 Sn at 2.52 Å (111° apart) and 2 Ba at 3.50 Å. S2 has 2 Sn at 2.44 and 2.65 Å (91° apart) and 2 Ba at 3.36 and 3.70 Å. S3 has 2 Sn at 2.45 and 2.58 Å (95° apart) and 2 Ba at 3.28 and 3.78 Å. The shortest Sn–Sn distance is 3.65 Å.", "Formation energy: −0.924 eV per atom, from bcc Ba (space group Im-3m), grey Sn (space group Fd-3m) and orthorhombic S₈ (space group Fddd).", "Magnetism: no moments.", "r²SCAN had relaxed the crystal to 26.03 Å³ per atom.", "Band gap (B3LYP): 2.74 eV, indirect, from a point near k = (0.2, 0.33, 0.5) to Γ. The least direct gap is 2.85 eV, at Γ. On this structure r²SCAN's gap is 1.95 eV, and its least direct gap is 2.05 eV. Here k is in the reciprocal axes of the conventional cell."]}, "run_times": {"this_calculation": ["The learned potential PET-MAD, first guess at the structure, which DFT may not use (32 atoms): 12 s on 4 vCPUs (AMD EPYC).", "r²SCAN single point, 2 runs (32 atoms, 12 k-points): 15 s and 64 s (spin-polarised) on 4 vCPUs.", "r²SCAN single point, 2 runs (32 atoms, 54 k-points): 9 to 10 s each on 16 vCPUs (AMD EPYC).", "r²SCAN relaxation (32 atoms, 12 k-points, 5 steps): 10 s on 16 vCPUs (AMD EPYC).", "B3LYP relaxation (32 atoms, 12 k-points, 8 steps): 2.2 min on 32 vCPUs (AMD EPYC).", "r²SCAN single point with band energies, 3 runs (32 atoms, 12 k-points): from 7 s (bands at 7 k-points) to 18 s (bands at 40 k-points) on 16 vCPUs (AMD EPYC), summing to 39 s.", "B3LYP single point with band energies (32 atoms, 8 k-points, bands at 5 k-points): 39 s on 32 vCPUs (AMD EPYC).", "Together these used 1.9 vCPU-hours."]}}